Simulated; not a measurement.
{"formula": "KO2", "space_group": "P2_1/c", "property": "a calculation that gave no result", "of": {"calculation": "a calculation of field gradients", "settings": {"element": "K", "spin_orbit": false}}, "method": {"name": "a calculation of field gradients, for the crystal as relaxed in r²SCAN", "program": "dft"}, "notes": ["The remaining notes are on the crystal's structure and ground state.", "Where the moments lie on non-metals, the gap in r²SCAN can be far narrower than a hybrid functional's.", "r²SCAN can choose the wrong magnetic order, or give one to a crystal that really has none."], "caution": "The crystal's structure or ground state is in some doubt; see the notes after the results.", "structure": {"cell": {"a": 4.288, "b": 5.485, "c": 8.772, "beta": 101.68}, "sites": [["K", "4e", 0.2423, 0.2314, 0.1237], ["O", "4e", 0.1564, 0.7328, 0.1731], ["O", "4e", 0.3647, 0.7322, 0.0789]], "relaxed_in": "r²SCAN", "starting_structure": "a calculated one from the Materials Project"}, "ground_state": {"method": "r²SCAN", "program": "dft", "energy_above_hull_meV_per_atom": 0, "magnetic_order": "ferromagnetic"}, "notes_on_the_results": {"notes": ["The electrons settled in another state when they were calculated again.", "The remaining notes are on the crystal's structure and ground state.", "The crystal's relaxation moved far from the starting structure.", "The gap depends on the magnetic order: on the k-points of the final runs in r²SCAN, an order with opposed spins at +3.4 meV per O has a gap about 0.3 eV wider than the given order's."]}, "run_times": {"this_calculation": ["r²SCAN single point with electric field gradients (12 atoms, 216 k-points, spin-polarised): 22 s on 16 vCPUs (AMD EPYC)."]}}